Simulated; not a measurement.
{"formula": "BaN2", "space_group": "C2/c", "property": "surface energy and work function", "of": {"face": "(0 0 1)", "terminations": ["N, with N at 0.64 Å beneath it as cut", "Ba, with N at 1.45 Å beneath it as cut"]}, "method": {"name": "r²SCAN on a slab", "program": "dft", "known_error": "In our r²SCAN tests on four faces of Fe and Ni, work functions were 0.25 to 1.0 eV too low, and Fe's mean surface energy matched measurement; other magnets' are untested."}, "notes": ["The slab was started in the crystal's magnetic order, and no other was tried at the face.", "The surface stress is rough: in our test on one face of a metal, it went from 0.8 to 1.9 N/m with the mesh and the thickness.", "The cut breaks 31.7 Ba–N (2.66 to 3.02 Å) bonds per nm², for the two new faces together.", "The slab's two sides differ, so its energy and stress are their means, and any pair of numbers is in the order of the terminations.", "The slab is bare and stoichiometric. A learned potential (PET-OMat) chose its cut and starting positions, from which r²SCAN relaxed it, with its middle held. A reconstruction may have been missed, and no other thickness was tried.", "The remaining notes are on the crystal's structure and ground state.", "r²SCAN makes azides too stable beside N₂. So an azide can seem stable though the real one would release energy by giving off N₂."], "caution": "The crystal's structure or ground state is in some doubt; see the notes after the results.", "values": {"mean_surface_energy_J_per_m2": 0.9, "work_function_eV": [3.65, 3.12], "mean_tensile_surface_stress_averaged_over_directions_N_per_m": -0.3, "outer_atoms_move_out_from_slab_middle_A": [{"N": -0.1}, {"Ba": -0.26}]}, "structure": {"cell": {"a": 7.162, "b": 4.406, "c": 7.324, "beta": 105.28}, "sites": [["Ba", "4e", 0, 0.1989, 0.25], ["N", "8f", 0.2033, 0.3552, 0.9546]], "relaxed_in": "r²SCAN", "starting_structure": "a measured one from the Crystallography Open Database", "slab": {"atoms": 24, "thickness_A": 14.1, "surface_cell": {"a": 4.19, "b": 7.53, "gamma": 87.0}}}, "ground_state": {"method": "r²SCAN", "program": "dft", "energy_above_hull_meV_per_atom": 0, "magnetic_order": "antiferromagnetic"}, "notes_on_the_results": {"notes": ["Another cut of this face gives 0.83 J/m².", "The remaining notes are on the crystal's structure and ground state.", "An estimate puts this formula's other structure higher. It rests on a stored DFT result in the DFT code's r²SCAN.", "Only some starts reach its moments, and DFT often gives such a metal moments that the real one lacks, so this one's may not be real.", "In its magnetic order, a distortion strains the crystal by up to 0.3%, which is averaged out in the structure that is given."]}, "run_times": {"this_property": ["The learned potential PET-OMat, first guess at the structure, which DFT may not use (12 atoms): 15 s on 4 vCPUs (AMD EPYC).", "The learned potential PET-OMat, screening and relaxations of candidate slabs, 3 runs (at most 96 atoms): from 71 s (1 face) to 5.5 min (14 faces) on 16 vCPUs (AMD EPYC), summing to 8.1 min.", "r²SCAN relaxation in a fixed cell, 4 runs (spin-polarised, cell with vacuum): from 58 s (48 atoms, 25 k-points, 5 steps) to 3.9 min (36 atoms, 25 k-points, 6 steps) on 16 vCPUs (AMD EPYC), summing to 9.2 min.", "r²SCAN single point, 7 runs (spin-polarised): from 33 s (12 atoms, 1,008 k-points) to 4.9 min (36 atoms, 56 k-points, cell with vacuum) on 16 vCPUs (AMD EPYC), summing to 13 min.", "r²SCAN single point with band energies (48 atoms, 49 k-points, bands at 20 k-points, spin-polarised, cell with vacuum): 1.8 min on 16 vCPUs (AMD EPYC).", "Together these used 8.6 vCPU-hours.", "These runs were for 4 cuts of its faces together."]}}